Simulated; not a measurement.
{"material": "amorphous Ta₂O₅ on GaSb", "family": "amorphous insulators on silicon, germanium and other cubic channels", "design": {"channel": "GaSb", "host": "Ta", "guest": null, "share": 0.4, "nitrogen": 0}, "what": "one periodic stack of amorphous Ta₂O₅ and GaSb(001), with two interfaces", "formula": "Ga48Ta42O117Sb40", "method": "A stack is periodic, with two abrupt interfaces on GaSb(001), and has no native oxide, interlayer, hydrogen or fixed charge. Both of the channel's faces end in Ga. The insulator has just enough extra anions to take the electrons of the faces' cut bonds. The insulator was melted and quenched between the faces by the learned potential PET-MAD, with every mass set to 25 u, under restraints that keep the channel whole, its back bonds free of anions, the anions apart and the film unpolarised. Then r²SCAN relaxed it for up to about eight steps at one k-point, with the channel's inner planes held, and lined up the two sides by the potentials at their atoms. The insulator's edges are medians over 6 cells of the glass alone, which PET-MAD quenched and r²SCAN relaxed. They are from PBE0 with 1/ε∞ of exact exchange, in one snapshot of PET-MAD's zero-point and 300 K vibrations. The channel's edges are HSE06's at r²SCAN's lattice, with the valence edge raised as spin–orbit coupling raises r²SCAN's. The code is our DFT code, but for the channel's lattice and spin–orbit shift and the glass's ε∞, which are VASP's.", "check_against_measurements": {"summary": "This method failed its check, against internal photoemission from one group on 12 channels and photoemission from seven groups on silicon. Between channels, a change in the insulator's conduction edge over the channel's valence edge was 0.68 eV off (root mean square), where 0.5 was allowed and predicting no change gives 0.70. A change of insulator was 0.69 eV off for electrons, against 0.64, and 0.87 for holes, against 0.92. Without silica, both were about twice as far off as predicting no change. Against internal photoemission, the conduction edges of insulators other than silica lay 0.5 eV too low on silicon, on average, and 0.5 eV too high on germanium. Barriers for holes were 0.7 eV too high on average, and Al₂O₃'s and HfO₂'s on silicon 0.9 to 2.3 eV too high. Nine of the alloy channels weren't compared, SiGe among them. The channel's gap, which the barrier for electrons subtracts, is unchecked, as are the density, the permittivity and the bonds.", "properties": {}}, "caveats": ["The potential feels no long-range field, and it sets where the ions near the interface end up, and so the interface's dipole. Melting eight pairs again in r²SCAN moved their mean barriers by up to 0.7 eV, and the standard errors leave that out.", "A stack has a gap if r²SCAN gives it over 0.3 eV at its one k-point. The others are averaged in, and the mean is unsound if they are the majority.", "By our own rule, a cell is partly crystallised if its cations' strongest Bragg peak is over half a perfect crystal's. Glassy ones have 0.15 to 0.4 of it, and some lie between.", "The hybrid's gaps of these glasses can miss those of real films by about 2 eV either way. Silica's is 9.9 eV against a measured 8.9 (Afanas'ev and Stesmans, 2000)."], "this_stack": {"electron_barrier_ev": 1.014, "hole_barrier_ev": 4.149, "r2scan_gap_at_one_k_point_ev": 1.026}, "mean_of_all_stacks": {"electron_barrier_ev": 1.364, "hole_barrier_ev": 3.799, "percent_with_a_gap": 100.0}, "partly_crystallised": false, "strongest_bragg_peak_of_the_cations": 0.182, "mean_atom_of_the_channel_faces": {"bonds_to_insulator_anions": 2.25, "bonds_to_insulator_cations": 0.062, "bonds_along_the_face": 0.0, "share_with_under_four_bonds": 0.0}, "largest_force_left_ev_angstrom": 0.35, "quench_ps": 13.8, "structure_from_learned_potential": {"lattice_angstrom": [[12.272, 0.0, 0.0], [0.0, 12.272, 0.0], [0.0, 0.0, 33.594]], "sites_fractional": [["Ga", 0.9759, 0.9609, 0.4602], ["Ga", 0.3176, 0.2687, 0.4543], ["Ga", 0.0223, 0.4935, 0.4496], ["Ga", 0.2244, 0.6894, 0.4497], ["Ga", 0.5444, 0.0085, 0.4805], ["Ga", 0.7288, 0.2273, 0.4511], ["Ga", 0.5171, 0.4905, 0.4622], ["Ga", 0.7801, 0.7655, 0.4555], ["Sb", 0.1463, 0.3604, 0.4102], ["Sb", 0.3979, 0.1045, 0.414], ["Sb", 0.1303, 0.8678, 0.4147], ["Sb", 0.3764, 0.5962, 0.4063], ["Sb", 0.6339, 0.3821, 0.4073], ["Sb", 0.8817, 0.1163, 0.4143], ["Sb", 0.6247, 0.8759, 0.4168], ["Sb", 0.8839, 0.6203, 0.4101], ["Ga", 0.0019, 0.2466, 0.3671], ["Ga", 0.2534, 0.0044, 0.3679], ["Ga", 0.0033, 0.7522, 0.3659], ["Ga", 0.2429, 0.4931, 0.361], ["Ga", 0.4986, 0.2482, 0.3668], ["Ga", 0.7469, 0.9953, 0.3678], ["Ga", 0.4992, 0.7493, 0.3686], ["Ga", 0.7561, 0.5055, 0.3636], ["Sb", 0.125, 0.125, 0.3196], ["Sb", 0.375, 0.375, 0.3196], ["Sb", 0.125, 0.625, 0.3196], ["Sb", 0.375, 0.875, 0.3196], ["Sb", 0.625, 0.125, 0.3196], ["Sb", 0.875, 0.375, 0.3196], ["Sb", 0.625, 0.625, 0.3196], ["Sb", 0.875, 0.875, 0.3196], ["Ga", 0.0, 0.0, 0.274], ["Ga", 0.25, 0.25, 0.274], ["Ga", 0.0, 0.5, 0.274], ["Ga", 0.25, 0.75, 0.274], ["Ga", 0.5, 0.0, 0.274], ["Ga", 0.75, 0.25, 0.274], ["Ga", 0.5, 0.5, 0.274], ["Ga", 0.75, 0.75, 0.274], ["Sb", 0.125, 0.375, 0.2283], ["Sb", 0.375, 0.125, 0.2283], ["Sb", 0.125, 0.875, 0.2283], ["Sb", 0.375, 0.625, 0.2283], ["Sb", 0.625, 0.375, 0.2283], ["Sb", 0.875, 0.125, 0.2283], ["Sb", 0.625, 0.875, 0.2283], ["Sb", 0.875, 0.625, 0.2283], ["Ga", 0.0, 0.25, 0.1827], ["Ga", 0.25, 0.0, 0.1827], ["Ga", 0.0, 0.75, 0.1827], ["Ga", 0.25, 0.5, 0.1827], ["Ga", 0.5, 0.25, 0.1827], ["Ga", 0.75, 0.0, 0.1827], ["Ga", 0.5, 0.75, 0.1827], ["Ga", 0.75, 0.5, 0.1827], ["Sb", 0.125, 0.125, 0.137], ["Sb", 0.375, 0.375, 0.137], ["Sb", 0.125, 0.625, 0.137], ["Sb", 0.375, 0.875, 0.137], ["Sb", 0.625, 0.125, 0.137], ["Sb", 0.875, 0.375, 0.137], ["Sb", 0.625, 0.625, 0.137], ["Sb", 0.875, 0.875, 0.137], ["Ga", 0.9907, 0.0077, 0.0895], ["Ga", 0.2468, 0.2521, 0.0907], ["Ga", 0.9986, 0.5068, 0.0922], ["Ga", 0.2408, 0.754, 0.0899], ["Ga", 0.5012, 0.0003, 0.0942], ["Ga", 0.7388, 0.2597, 0.088], ["Ga", 0.5043, 0.4944, 0.0908], ["Ga", 0.7479, 0.7522, 0.09], ["Sb", 0.1215, 0.3858, 0.0468], ["Sb", 0.391, 0.1348, 0.0513], ["Sb", 0.1211, 0.8911, 0.0436], ["Sb", 0.3708, 0.6198, 0.0499], ["Sb", 0.6296, 0.394, 0.0394], ["Sb", 0.8644, 0.1367, 0.042], ["Sb", 0.6252, 0.8899, 0.0448], ["Sb", 0.8853, 0.6393, 0.0453], ["Ga", 0.9727, 0.2885, 0.9997], ["Ga", 0.2821, 0.9986, 0.0075], ["Ga", 0.9646, 0.8061, 0.998], ["Ga", 0.2725, 0.4807, 0.9965], ["Ga", 0.4888, 0.2739, 0.9963], ["Ga", 0.6946, 0.059, 0.9984], ["Ga", 0.469, 0.7796, 0.0115], ["Ga", 0.8152, 0.5029, 0.9911], ["O", 0.4516, 0.3438, 0.4782], ["O", 0.2746, 0.7571, 0.6523], ["O", 0.6525, 0.1045, 0.729], ["O", 0.2533, 0.1097, 0.9708], ["O", 0.5046, 0.8423, 0.7282], ["Ta", 0.3624, 0.4655, 0.6062], ["O", 0.708, 0.0287, 0.9418], ["O", 0.644, 0.0638, 0.8708], ["O", 0.8421, 0.8644, 0.5556], ["O", 0.5076, 0.2844, 0.7611], ["O", 0.6865, 0.2468, 0.626], ["O", 0.8447, 0.4386, 0.7327], ["O", 0.6619, 0.621, 0.5963], ["O", 0.3544, 0.8671, 0.9889], ["O", 0.7024, 0.5945, 0.974], ["O", 0.6, 0.4935, 0.5115], ["Ta", 0.1422, 0.2496, 0.7883], ["O", 0.8028, 0.8514, 0.8762], ["O", 0.212, 0.6697, 0.5815], ["O", 0.7314, 0.9037, 0.7369], ["O", 0.4947, 0.4108, 0.6276], ["O", 0.2747, 0.4499, 0.5586], ["O", 0.0965, 0.6013, 0.8986], ["O", 0.9394, 0.7769, 0.9407], ["Ta", 0.4047, 0.6425, 0.7836], ["O", 0.029, 0.3201, 0.7601], ["O", 0.8937, 0.6404, 0.7214], ["O", 0.8479, 0.3603, 0.9884], ["O", 0.7504, 0.6764, 0.5003], ["O", 0.3078, 0.9101, 0.7038], ["O", 0.5749, 0.143, 0.976], ["O", 0.4511, 0.3359, 0.8395], ["O", 0.2729, 0.7098, 0.5061], ["O", 0.4337, 0.5961, 0.5957], ["O", 0.8844, 0.8542, 0.4743], ["Ta", 0.5451, 0.717, 0.6003], ["Ta", 0.9422, 0.4113, 0.5442], ["O", 0.1873, 0.1744, 0.7439], ["O", 0.9869, 0.9637, 0.8336], ["O", 0.2656, 0.4933, 0.6486], ["O", 0.3372, 0.3311, 0.9884], ["O", 0.0158, 0.9914, 0.515], ["Ta", 0.8062, 0.0443, 0.7427], ["Ta", 0.957, 0.644, 0.9135], ["Ta", 0.5404, 0.2639, 0.6181], ["O", 0.4399, 0.1044, 0.8968], ["O", 0.8529, 0.0223, 0.6856], ["Ta", 0.5756, 0.1431, 0.9165], ["Ta", 0.6193, 0.6664, 0.9372], ["O", 0.9665, 0.1233, 0.6284], ["O", 0.3137, 0.959, 0.6166], ["O", 0.7044, 0.7963, 0.9419], ["O", 0.863, 0.1932, 0.736], ["O", 0.6352, 0.6856, 0.8785], ["O", 0.11, 0.0218, 0.6857], ["O", 0.4931, 0.7523, 0.6531], ["O", 0.4773, 0.1145, 0.5155], ["O", 0.5704, 0.5142, 0.9231], ["O", 0.501, 0.2913, 0.9345], ["Ta", 0.2449, 0.0513, 0.716], ["Ta", 0.5185, 0.1728, 0.725], ["O", 0.1475, 0.0698, 0.8854], ["O", 0.3187, 0.882, 0.9071], ["Ta", 0.9261, 0.3219, 0.7164], ["O", 0.4521, 0.8789, 0.4904], ["O", 0.148, 0.8294, 0.8303], ["O", 0.4764, 0.6407, 0.4767], ["O", 0.2709, 0.2408, 0.9043], ["O", 0.0521, 0.7739, 0.7574], ["Ta", 0.018, 0.7081, 0.7075], ["Ta", 0.2687, 0.8125, 0.5995], ["O", 0.7912, 0.6403, 0.7984], ["Ta", 0.4308, 0.7459, 0.5118], ["O", 0.5659, 0.7107, 0.541], ["O", 0.3573, 0.6726, 0.7303], ["O", 0.1777, 0.9752, 0.764], ["O", 0.0762, 0.3247, 0.5594], ["O", 0.8155, 0.5004, 0.551], ["O", 0.5406, 0.2917, 0.5617], ["O", 0.6549, 0.4745, 0.7634], ["O", 0.1392, 0.5969, 0.7214], ["O", 0.1988, 0.4303, 0.8632], ["O", 0.769, 0.0714, 0.5929], ["O", 0.318, 0.9765, 0.841], ["O", 0.6764, 0.8255, 0.8081], ["O", 0.1592, 0.7837, 0.9572], ["Ta", 0.8405, 0.2061, 0.6173], ["Ta", 0.8125, 0.9118, 0.9329], ["Ta", 0.7469, 0.7371, 0.8471], ["O", 0.8644, 0.6427, 0.8702], ["O", 0.3314, 0.2952, 0.6028], ["Ta", 0.0618, 0.9054, 0.7861], ["O", 0.9439, 0.9748, 0.7583], ["O", 0.7691, 0.07, 0.7986], ["O", 0.0708, 0.2482, 0.9596], ["O", 0.9118, 0.5435, 0.9484], ["O", 0.6265, 0.8556, 0.5984], ["Ta", 0.719, 0.9452, 0.5675], ["O", 0.7014, 0.2764, 0.503], ["O", 0.6529, 0.9732, 0.5205], ["O", 0.0353, 0.7428, 0.5318], ["O", 0.0409, 0.6182, 0.6553], ["O", 0.8715, 0.2915, 0.6633], ["Ta", 0.2851, 0.8278, 0.8535], ["O", 0.4023, 0.7929, 0.5714], ["Ta", 0.1313, 0.5144, 0.6761], ["O", 0.8597, 0.9137, 0.9864], ["O", 0.237, 0.3732, 0.7868], ["Ta", 0.5768, 0.3866, 0.7999], ["O", 0.9292, 0.0049, 0.9117], ["O", 0.1257, 0.5863, 0.4777], ["O", 0.3957, 0.086, 0.7336], ["O", 0.6011, 0.1451, 0.4593], ["O", 0.6836, 0.2752, 0.8079], ["Ta", 0.1366, 0.6329, 0.5348], ["O", 0.1563, 0.8775, 0.5707], ["O", 0.2804, 0.1359, 0.6674], ["O", 0.2178, 0.1428, 0.5751], ["Ta", 0.3206, 0.1104, 0.6153], ["Ta", 0.2371, 0.5327, 0.9054], ["O", 0.2956, 0.6016, 0.9562], ["O", 0.5054, 0.2351, 0.6756], ["Ta", 0.2229, 0.2531, 0.9557], ["Ta", 0.7316, 0.1603, 0.8417], ["Ta", 0.527, 0.3993, 0.8922], ["O", 0.2018, 0.428, 0.9453], ["O", 0.9817, 0.9234, 0.6075], ["Ta", 0.7689, 0.5724, 0.7508], ["O", 0.9532, 0.4082, 0.4903], ["O", 0.3856, 0.4785, 0.8862], ["O", 0.2926, 0.5817, 0.8183], ["O", 0.2522, 0.2659, 0.5041], ["O", 0.2868, 0.6918, 0.8893], ["Ta", 0.633, 0.7979, 0.7538], ["O", 0.55, 0.6753, 0.7823], ["O", 0.8671, 0.1718, 0.8658], ["Ta", 0.6901, 0.5878, 0.5375], ["O", 0.0412, 0.5283, 0.5557], ["O", 0.3801, 0.7728, 0.8144], ["O", 0.4442, 0.4871, 0.7879], ["Ta", 0.5497, 0.2461, 0.5076], ["O", 0.4719, 0.1236, 0.6088], ["Ta", 0.0017, 0.8859, 0.553], ["Ta", 0.297, 0.7668, 0.9452], ["Ta", 0.2926, 0.1096, 0.8694], ["O", 0.9882, 0.8339, 0.6797], ["O", 0.6869, 0.6786, 0.723], ["Ta", 0.9812, 0.9883, 0.659], ["Ta", 0.2222, 0.2932, 0.5559], ["Ta", 0.3877, 0.7856, 0.6935], ["O", 0.8726, 0.2925, 0.574], ["O", 0.4886, 0.723, 0.9584], ["O", 0.0546, 0.3891, 0.6857], ["O", 0.6165, 0.4546, 0.8487], ["O", 0.2691, 0.1917, 0.8253], ["O", 0.0516, 0.1803, 0.8256], ["Ta", 0.3214, 0.4307, 0.8283], ["O", 0.6416, 0.2608, 0.8859], ["Ta", 0.9986, 0.0769, 0.8683]]}, "structure_after_r2scan": {"lattice_angstrom": [[12.272, 0.0, 0.0], [0.0, 12.272, 0.0], [0.0, 0.0, 33.594]], "sites_fractional": [["Ga", 0.9801, 0.9648, 0.4603], ["Ga", 0.3138, 0.2681, 0.4518], ["Ga", 0.0186, 0.4902, 0.4473], ["Ga", 0.2196, 0.6884, 0.4485], ["Ga", 0.5357, 0.0078, 0.477], ["Ga", 0.7289, 0.2288, 0.4505], ["Ga", 0.51, 0.4933, 0.4601], ["Ga", 0.7912, 0.7683, 0.4593], ["Sb", 0.1456, 0.3589, 0.4091], ["Sb", 0.3942, 0.1043, 0.4122], ["Sb", 0.1296, 0.8673, 0.4149], ["Sb", 0.3736, 0.5983, 0.406], ["Sb", 0.6346, 0.3827, 0.4073], ["Sb", 0.8812, 0.1159, 0.4149], ["Sb", 0.6332, 0.8748, 0.419], ["Sb", 0.8836, 0.6232, 0.4105], ["Ga", 0.0009, 0.2449, 0.3663], ["Ga", 0.2518, 0.0036, 0.3665], ["Ga", 0.0037, 0.7525, 0.3653], ["Ga", 0.2426, 0.4924, 0.3604], ["Ga", 0.4989, 0.2491, 0.3664], ["Ga", 0.7475, 0.9956, 0.3675], ["Ga", 0.5025, 0.7507, 0.3692], ["Ga", 0.7562, 0.5064, 0.3633], ["Sb", 0.125, 0.125, 0.3196], ["Sb", 0.375, 0.375, 0.3196], ["Sb", 0.125, 0.625, 0.3196], ["Sb", 0.375, 0.875, 0.3196], ["Sb", 0.625, 0.125, 0.3196], ["Sb", 0.875, 0.375, 0.3196], ["Sb", 0.625, 0.625, 0.3196], ["Sb", 0.875, 0.875, 0.3196], ["Ga", 0.0, 0.0, 0.274], ["Ga", 0.25, 0.25, 0.274], ["Ga", 0.0, 0.5, 0.274], ["Ga", 0.25, 0.75, 0.274], ["Ga", 0.5, 0.0, 0.274], ["Ga", 0.75, 0.25, 0.274], ["Ga", 0.5, 0.5, 0.274], ["Ga", 0.75, 0.75, 0.274], ["Sb", 0.125, 0.375, 0.2283], ["Sb", 0.375, 0.125, 0.2283], ["Sb", 0.125, 0.875, 0.2283], ["Sb", 0.375, 0.625, 0.2283], ["Sb", 0.625, 0.375, 0.2283], ["Sb", 0.875, 0.125, 0.2283], ["Sb", 0.625, 0.875, 0.2283], ["Sb", 0.875, 0.625, 0.2283], ["Ga", 0.0, 0.25, 0.1827], ["Ga", 0.25, 0.0, 0.1827], ["Ga", 0.0, 0.75, 0.1827], ["Ga", 0.25, 0.5, 0.1827], ["Ga", 0.5, 0.25, 0.1827], ["Ga", 0.75, 0.0, 0.1827], ["Ga", 0.5, 0.75, 0.1827], ["Ga", 0.75, 0.5, 0.1827], ["Sb", 0.125, 0.125, 0.137], ["Sb", 0.375, 0.375, 0.137], ["Sb", 0.125, 0.625, 0.137], ["Sb", 0.375, 0.875, 0.137], ["Sb", 0.625, 0.125, 0.137], ["Sb", 0.875, 0.375, 0.137], ["Sb", 0.625, 0.625, 0.137], ["Sb", 0.875, 0.875, 0.137], ["Ga", 0.9863, 0.0128, 0.091], ["Ga", 0.2489, 0.2482, 0.0928], ["Ga", 0.9977, 0.508, 0.0921], ["Ga", 0.2487, 0.7472, 0.0912], ["Ga", 0.5106, 0.9897, 0.0952], ["Ga", 0.7428, 0.2544, 0.0889], ["Ga", 0.5081, 0.4927, 0.0903], ["Ga", 0.7532, 0.7488, 0.0874], ["Sb", 0.1191, 0.3751, 0.0496], ["Sb", 0.3875, 0.118, 0.0547], ["Sb", 0.1301, 0.8946, 0.0518], ["Sb", 0.3736, 0.6132, 0.0458], ["Sb", 0.6343, 0.3853, 0.0398], ["Sb", 0.8602, 0.1328, 0.0392], ["Sb", 0.6192, 0.8826, 0.0407], ["Sb", 0.8941, 0.6374, 0.0411], ["Ga", 0.9713, 0.2892, 0.0005], ["Ga", 0.2766, 0.9934, 0.0077], ["Ga", 0.0033, 0.7981, 0.0025], ["Ga", 0.2752, 0.4554, 0.0027], ["Ga", 0.4874, 0.2524, 0.0072], ["Ga", 0.6883, 0.0521, 0.9946], ["Ga", 0.4624, 0.7726, 0.0043], ["Ga", 0.8036, 0.5065, 0.9882], ["O", 0.4448, 0.3435, 0.4754], ["O", 0.2511, 0.7555, 0.6519], ["O", 0.6307, 0.0997, 0.725], ["O", 0.253, 0.1022, 0.9701], ["O", 0.4888, 0.8402, 0.7269], ["Ta", 0.3498, 0.4616, 0.6042], ["O", 0.7276, 0.0043, 0.9455], ["O", 0.6291, 0.0786, 0.8716], ["O", 0.82, 0.8591, 0.555], ["O", 0.4881, 0.2868, 0.7557], ["O", 0.6687, 0.2441, 0.624], ["O", 0.8242, 0.4444, 0.7266], ["O", 0.6499, 0.6221, 0.5955], ["O", 0.3375, 0.8576, 0.9835], ["O", 0.6727, 0.5881, 0.9857], ["O", 0.5921, 0.496, 0.5101], ["Ta", 0.122, 0.2534, 0.7828], ["O", 0.7831, 0.8587, 0.8729], ["O", 0.2043, 0.6593, 0.5796], ["O", 0.7159, 0.8999, 0.7364], ["O", 0.4811, 0.4059, 0.6262], ["O", 0.2652, 0.4431, 0.5563], ["O", 0.0741, 0.5705, 0.9058], ["O", 0.9408, 0.7682, 0.918], ["Ta", 0.3823, 0.645, 0.7816], ["O", 0.0068, 0.3239, 0.7556], ["O", 0.8663, 0.6459, 0.7102], ["O", 0.8681, 0.3766, 0.9804], ["O", 0.7449, 0.6789, 0.5011], ["O", 0.2929, 0.914, 0.6996], ["O", 0.5708, 0.146, 0.9688], ["O", 0.4335, 0.3415, 0.835], ["O", 0.2629, 0.7092, 0.5048], ["O", 0.4234, 0.5909, 0.5946], ["O", 0.8951, 0.8567, 0.4826], ["Ta", 0.5309, 0.7163, 0.5988], ["Ta", 0.9313, 0.4087, 0.5408], ["O", 0.1689, 0.1794, 0.738], ["O", 0.9645, 0.9619, 0.8274], ["O", 0.2526, 0.4883, 0.6465], ["O", 0.3447, 0.3118, 0.9915], ["O", 0.0164, 0.9959, 0.5155], ["Ta", 0.7828, 0.0463, 0.7388], ["Ta", 0.9312, 0.6301, 0.901], ["Ta", 0.5231, 0.2594, 0.6142], ["O", 0.4176, 0.1027, 0.8907], ["O", 0.8311, 0.019, 0.6809], ["Ta", 0.5443, 0.1639, 0.9113], ["Ta", 0.631, 0.6576, 0.9395], ["O", 0.9521, 0.1305, 0.6268], ["O", 0.3019, 0.9527, 0.6127], ["O", 0.7261, 0.7783, 0.9442], ["O", 0.8405, 0.1947, 0.7302], ["O", 0.6399, 0.6823, 0.8787], ["O", 0.0901, 0.0214, 0.6811], ["O", 0.4706, 0.7509, 0.651], ["O", 0.4652, 0.1167, 0.5107], ["O", 0.5808, 0.5082, 0.9207], ["O", 0.4685, 0.2975, 0.9227], ["Ta", 0.2241, 0.0525, 0.7113], ["Ta", 0.497, 0.1704, 0.7217], ["O", 0.126, 0.0734, 0.8783], ["O", 0.2615, 0.8896, 0.9041], ["Ta", 0.904, 0.3257, 0.7118], ["O", 0.4393, 0.8814, 0.4882], ["O", 0.1244, 0.8261, 0.8224], ["O", 0.4693, 0.6448, 0.4761], ["O", 0.2522, 0.2342, 0.9022], ["O", 0.0211, 0.7745, 0.7508], ["Ta", 0.997, 0.7071, 0.7], ["Ta", 0.2503, 0.8047, 0.5984], ["O", 0.7547, 0.6715, 0.7837], ["Ta", 0.4198, 0.7495, 0.5105], ["O", 0.5547, 0.7113, 0.5403], ["O", 0.332, 0.6769, 0.7289], ["O", 0.155, 0.9752, 0.7583], ["O", 0.0656, 0.3192, 0.5555], ["O", 0.8071, 0.4999, 0.549], ["O", 0.5313, 0.2892, 0.5588], ["O", 0.6345, 0.4781, 0.7567], ["O", 0.1145, 0.5966, 0.717], ["O", 0.1929, 0.4274, 0.8659], ["O", 0.7559, 0.0707, 0.5912], ["O", 0.2954, 0.976, 0.8367], ["O", 0.6403, 0.8332, 0.8077], ["O", 0.117, 0.7829, 0.9635], ["Ta", 0.8235, 0.2066, 0.6137], ["Ta", 0.8286, 0.8953, 0.932], ["Ta", 0.7309, 0.7469, 0.8432], ["O", 0.8612, 0.652, 0.8518], ["O", 0.3231, 0.2884, 0.5996], ["Ta", 0.0375, 0.9052, 0.7797], ["O", 0.9225, 0.9804, 0.7529], ["O", 0.748, 0.0771, 0.7947], ["O", 0.0777, 0.2503, 0.9626], ["O", 0.8343, 0.5632, 0.9345], ["O", 0.6081, 0.8563, 0.5989], ["Ta", 0.7006, 0.9442, 0.5673], ["O", 0.6953, 0.2802, 0.5016], ["O", 0.6364, 0.9741, 0.5204], ["O", 0.0226, 0.7352, 0.5302], ["O", 0.0248, 0.6132, 0.6493], ["O", 0.8509, 0.2983, 0.6587], ["Ta", 0.2548, 0.8299, 0.8494], ["O", 0.3874, 0.7879, 0.57], ["Ta", 0.1148, 0.5119, 0.6719], ["O", 0.9011, 0.8896, 0.981], ["O", 0.2095, 0.3815, 0.7856], ["Ta", 0.5563, 0.3923, 0.7934], ["O", 0.9254, 0.0051, 0.9066], ["O", 0.1207, 0.583, 0.4757], ["O", 0.3723, 0.0882, 0.7313], ["O", 0.6026, 0.1442, 0.4592], ["O", 0.6621, 0.2804, 0.8037], ["Ta", 0.127, 0.629, 0.5325], ["O", 0.1327, 0.8633, 0.572], ["O", 0.264, 0.1313, 0.6625], ["O", 0.209, 0.136, 0.5705], ["Ta", 0.3097, 0.1033, 0.6109], ["Ta", 0.2273, 0.5366, 0.9069], ["O", 0.2838, 0.6262, 0.9524], ["O", 0.4835, 0.2261, 0.6716], ["Ta", 0.2266, 0.2464, 0.9559], ["Ta", 0.7134, 0.1691, 0.8388], ["Ta", 0.5169, 0.4131, 0.8865], ["O", 0.2244, 0.429, 0.9488], ["O", 0.9593, 0.9329, 0.6012], ["Ta", 0.742, 0.5813, 0.7404], ["O", 0.9434, 0.4067, 0.4871], ["O", 0.3788, 0.4967, 0.8824], ["O", 0.2711, 0.5822, 0.8163], ["O", 0.2441, 0.2642, 0.5008], ["O", 0.2452, 0.6975, 0.8864], ["Ta", 0.6171, 0.7929, 0.7533], ["O", 0.5286, 0.6721, 0.7797], ["O", 0.8514, 0.1787, 0.8609], ["Ta", 0.6813, 0.5889, 0.537], ["O", 0.0318, 0.523, 0.5528], ["O", 0.3605, 0.7715, 0.8146], ["O", 0.4206, 0.489, 0.7834], ["Ta", 0.5432, 0.2454, 0.5041], ["O", 0.4614, 0.1159, 0.6039], ["Ta", 0.9788, 0.8814, 0.5472], ["Ta", 0.2523, 0.7768, 0.9432], ["Ta", 0.2716, 0.1119, 0.8642], ["O", 0.9765, 0.8332, 0.6717], ["O", 0.6511, 0.677, 0.7134], ["Ta", 0.9605, 0.9898, 0.6536], ["Ta", 0.2118, 0.2875, 0.5525], ["Ta", 0.3707, 0.787, 0.6921], ["O", 0.859, 0.2902, 0.5704], ["O", 0.5018, 0.724, 0.9538], ["O", 0.0357, 0.3883, 0.6816], ["O", 0.5978, 0.4664, 0.8405], ["O", 0.2503, 0.1968, 0.8204], ["O", 0.0331, 0.178, 0.8177], ["Ta", 0.3019, 0.4327, 0.8264], ["O", 0.627, 0.2759, 0.8809], ["Ta", 0.978, 0.0766, 0.862]]}, "definitions": "The barrier for holes is the channel's valence edge less the insulator's, and that for electrons is the insulator's conduction edge less the channel's. By our own rule, the glass's valence edge passes over one filled level for every 20 anions, which in oxides usually puts it 0.2 to 0.7 eV under the highest, and with nitrogen can put it further. Its conduction edge passes over up to as many empty levels that are spread over fewer than ten atoms.", "run_times": ["r²SCAN and HSE06 on the channel's crystal in our DFT code (8 atoms): 64 s on 16 vCPUs (AMD EPYC).", "melt, quench and vibrations of the glass with PET-MAD, 6 runs (98 atoms): 900 to 1,981 s each on 4 vCPUs (AMD EPYC, Intel Xeon).", "r²SCAN relaxation of the glass in our DFT code, 6 runs (98 atoms): 135 to 507 s each on 16 vCPUs (AMD EPYC, Intel Xeon).", "levels of the glass in our DFT code, once with HSE06 and twice with dielectric-dependent PBE0, 6 runs (98 atoms): 205 to 414 s each on 16 vCPUs (AMD EPYC).", "melt and quench of the insulator on the channel with PET-MAD, 10 runs (247 atoms): 1,082 to 1,344 s each on 16 vCPUs (AMD EPYC).", "r²SCAN relaxation of the stack in our DFT code, 10 runs (247 atoms): 300 to 1,404 s each on 16 vCPUs (AMD EPYC, Intel Xeon)."]}